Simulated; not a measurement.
{"formula": "RbCrTe2", "space_group": "P-3m1", "property": "effective masses", "method": {"name": "r²SCAN+rVV10 without spin–orbit coupling or phonons, as the bare bands' conductivity masses, averaged over each edge's carriers at 300 K", "program": "The DFT code and BoltzTraP2 26.3.1", "known_error": "We have no test on magnets, whose masses depend strongly on the functional."}, "notes": ["A carrier's mass is the harmonic mean over directions.", "The distance to the next band is the least at one k-point, among the states within 0.1 eV of the edge.", "Spin–orbit coupling splits a degenerate valence top, and can make the holes' density-of-states mass lighter.", "The moments are held in their order, which a real crystal may have lost at 300 K. Another order, even of nearly the same energy, can halve or double a heavy mass.", "Values are capped at 50 mₑ. A heavier mass is only rough, and the interpolation's noise can make it far too light.", "The remaining notes are on the crystal's structure and ground state.", "Without a U, the gap in r²SCAN+rVV10 of a compound with moments on an open d shell can be several times too narrow.", "With spin–orbit coupling a gap in r²SCAN+rVV10 is usually too narrow, so it needn't be nearer the real one than the gap without.", "r²SCAN+rVV10 can choose the wrong magnetic order, or give one to a crystal that really has none."], "caution": "Some of these results are doubtful; see the notes after them.", "structure": {"cell": {"a": 4.135, "c": 8.274}, "sites": [["Rb", "1a", 0, 0, 0], ["Cr", "1b", 0, 0, 0.5], ["Te", "2d", "1/3", "2/3", 0.326]], "relaxed_in": "r²SCAN+rVV10", "starting_structure": "a calculated one, made by putting other elements into a structure from the Materials Project or the Crystallography Open Database and relaxing it with the learned potential PET-OMat"}, "values": {"electron_mass_mₑ": 0.96, "electron_masses_by_direction_mₑ": {"in the ab plane": 0.64, "along c": "over 50"}, "electron_density_of_states_mass_mₑ": 4.8, "effective_density_of_conduction_states_at_300_K_per_cm3": 2.7e+20, "distance_to_the_next_conduction_band_of_its_spin_eV": 0.2, "hole_mass_mₑ": 0.84, "hole_masses_by_direction_mₑ": {"in the ab plane": 0.56, "along c": "over 50"}, "hole_density_of_states_mass_mₑ": 1.7, "effective_density_of_valence_states_at_300_K_per_cm3": 5.8e+19, "distance_to_the_next_valence_band_of_its_spin_eV": 0.0}, "ground_state": {"method": "r²SCAN+rVV10", "program": "dft", "energy_above_hull_meV_per_atom": 0, "magnetic_order": "antiferromagnetic", "kind_of_order_is_decided_in_this_method": false}, "notes_on_the_results": {"notes": ["Spin–orbit coupling, which is left out, takes much of r²SCAN+rVV10's gap, so the real masses may be far from these, and even several times lighter.", "Electrons: 0.64 mₑ in the ab plane and 450 along c, with a harmonic mean of 0.96. Their density-of-states mass, with all bands and valleys, is 4.84 mₑ. At the edge's own wavevector, the next band of its spin lies 0.57 eV higher. Among the states within 0.1 eV of the edge, that vertical distance falls to about 0.20 eV.", "Holes: 0.56 mₑ in the ab plane and 52 along c, with a harmonic mean of 0.84. Their density-of-states mass, with all bands and valleys, is 1.74 mₑ. Two bands of one spin meet at the edge, to within 5 meV.", "The magnetic cell is twice as large as the crystal's primitive cell. That folds the bands, so the next band can be the same one, brought from another wavevector.", "The remaining notes are on the crystal's structure and ground state.", "The magnetic order is undecided, since the lowest states are too close to rank with confidence."]}, "run_times": {"this_property": ["r²SCAN+rVV10 single point with band energies, 7 runs (8 atoms, 225 k-points, spin-polarised): from 4 s (bands at 1 k-point) to 40 s (bands at 255 k-points) on 16 vCPUs, summing to 2.9 min.", "BoltzTraP2, band interpolation and Boltzmann transport (8 atoms, 12 bands, 481 irreducible k-points): 45 s on 4 vCPUs (AMD EPYC).", "Together these used 49 vCPU-minutes."]}}